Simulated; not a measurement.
{"formula": "CaZnF4", "space_group": "I4_1/a", "property": "dielectric response", "method": {"name": "r²SCAN perturbation theory, at 0 K", "program": "dft", "known_error": "In our tests against measurements, in r²SCAN, electronic permittivities of main-group and closed-shell compounds were typically 4% too high (65 crystals), and static ones under 20 were 4% off (85, mostly measured at room temperature)."}, "notes": ["The indices and the reflectance, at normal incidence, hold well below the gap and above the vibrations, and the polarisability is by Clausius and Mossotti's relation. A single permittivity is a mean over directions, and the single index and the reflectance follow from the mean electronic permittivity. The principal indices are listed lowest first, and the birefringence is their spread.", "Tensors have x along a and y in the plane of a and b, and a Born tensor is that of the atom at its site's listed position, with a row for each direction of the field.", "The listed frequencies are harmonic, at Γ and transverse, with each degenerate set given once. Stability away from Γ wasn't calculated.", "The remaining notes are on the crystal's structure and ground state.", "The gap of a halide in r²SCAN is typically 25 to 35% too narrow, by our tests."], "caution": "The crystal's structure or ground state is in some doubt; see the notes after the results.", "values": {"static_permittivity": 12.3, "electronic_permittivity": 2.27, "ionic_permittivity": 10.0, "refractive_index": 1.51, "principal_refractive_indices": [1.502, 1.51, 1.51], "birefringence": 0.009, "reflectance_below_the_gap": 0.041, "electronic_polarisability_Å3_per_formula_unit": 5.4, "static_permittivity_tensor": [[13.0, 0, 0], [0, 13.0, 0], [0, 0, 10.9]], "electronic_permittivity_tensor": [[2.28, 0, 0], [0, 2.28, 0], [0, 0, 2.25]], "born_charges_e": [{"site": "Ca", "mean": 2.4, "tensor": [[2.38, 0.02, 0], [-0.02, 2.38, 0], [0, 0, 2.42]]}, {"site": "Zn", "mean": 2.14, "tensor": [[2.19, -0.02, 0], [0.02, 2.19, 0], [0, 0, 2.05]]}, {"site": "F", "mean": -1.13, "tensor": [[-1.1, -0.2, 0], [-0.19, -1.18, 0.17], [0, 0.2, -1.12]]}], "infrared_active_frequencies_cm-1": [82, 83, 209, 223, 282, 305, 404, 418], "permittivity_that_each_adds": [5.51, 1.73, 0.38, 0.05, 1.07, 0.7, 0.07, 0.53], "other_optical_frequencies_cm-1": [79, 128, 137, 183, 188, 202, 206, 246, 274, 304, 320, 360, 433, 459, 468, 481], "highest_polar_longitudinal_frequency_cm-1": 523}, "measured": ["Measured: highest zone-centre phonon 474 cm⁻¹ (scheelite, single crystal, 300 K, Raman scattering).", "Measured: refractive index 1.455 (at 589 nm, along c).", "Measured: refractive index 1.455 (at 589 nm, least principal value)."], "structure": {"origin_choice": 2, "cell": {"a": 5.256, "c": 10.988}, "sites": [["Ca", "4a", 0, 0.25, 0.125], ["Zn", "4b", 0, 0.25, 0.625], ["F", "16f", 0.1795, 0.0095, 0.2857]], "relaxed_in": "r²SCAN", "starting_structure": "a measured one from the Crystallography Open Database"}, "ground_state": {"method": "r²SCAN", "program": "dft", "energy_above_hull_meV_per_atom": 13, "magnetic_order": "none"}, "notes_on_the_results": {"notes": ["Of the 10.0 that the ions add to the mean permittivity, 5.51 comes from the vibration at 82 cm⁻¹ (kinetic energy 82% F and 18% Zn), 1.73 from that at 83 cm⁻¹ (58% F and 38% Zn) and 1.07 from that at 282 cm⁻¹ (53% F and 46% Ca). The polar vibrations' mean frequency, weighted by what each adds and taken over inverse squares, is 95 cm⁻¹.", "The lowest optical vibration's kinetic energy is 64% Zn and 30% F, and the highest one's 100% F.", "The structure's symmetry forbids piezoelectricity.", "The remaining notes are on the crystal's structure and ground state.", "Learned potentials relaxed some other structures of this formula and put them higher, and DFT didn't calculate them, so one may still be lower."]}, "run_times": {"this_property": ["r²SCAN DFPT Γ-point phonons, permittivity and Born charges with their ground state (12 atoms, 75 k-points, further k-points of its own for the field's response): 14 s on 16 vCPUs (AMD EPYC)."]}}